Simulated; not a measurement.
{"material": "amorphous Ge₁₃Sb₈Te₇₉", "nominal_atomic_percent": {"Ge": 13.0, "Sb": 8.0, "Te": 79.0}, "how_its_cells_were_made": "A learned potential (a NEP) cooled 6 melts of about 100 atoms (starting temperature 1200 K) at 0.7 K/ps, under 0.3 GPa, and another, PET-MAD, annealed them. VASP, in r²SCAN+rVV10 without spin, then relaxed each glass's atoms and volume at 0 K. The melts were cooled under a load, which was chosen to bring six trial glasses near their measured densities. So fast a quench leaves more disorder than a real glass has, and the composition may really crystallise or unmix.", "cell": "Number 3 of 6. One cell's values scatter about the glass's.", "atoms_in_the_cell": {"Ge": 13, "Sb": 8, "Te": 79}, "structure": {"method": "A learned potential's quench, last relaxed in r²SCAN+rVV10 by our DFT code.", "cubic_cell_side_angstrom": 15.305, "positions_angstrom": {"Ge": [[9.62, 5.57, 2.36], [0.98, 4.1, 4.49], [5.32, 12.27, 10.37], [2.88, 0.95, 1.84], [0.54, 0.4, 4.81], [2.74, 6.34, 10.78], [5.68, 6.62, 12.42], [2.95, 15.28, 10.55], [13.18, 2.84, 13.38], [13.37, 2.5, 6.95], [9.24, 13.18, 11.61], [14.49, 5.88, 10.77], [1.9, 11.59, 12.45]], "Sb": [[12.18, 0.85, 10.29], [5.41, 13.81, 13.96], [9.23, 0.16, 14.58], [9.66, 6.86, 13.85], [6.18, 12.0, 6.29], [3.77, 11.54, 2.57], [10.39, 12.5, 1.84], [3.33, 7.22, 3.34]], "Te": [[2.74, 14.98, 14.2], [7.51, 6.08, 0.81], [10.74, 5.14, 7.8], [7.94, 5.22, 7.36], [0.54, 14.05, 2.8], [6.76, 2.95, 2.7], [0.24, 1.16, 1.31], [7.58, 2.83, 8.93], [5.26, 6.33, 9.79], [15.08, 6.41, 13.39], [1.36, 12.14, 14.98], [1.33, 4.24, 10.14], [9.39, 3.36, 3.71], [8.63, 12.68, 14.15], [9.17, 0.4, 11.14], [7.57, 14.28, 7.56], [12.74, 12.96, 0.27], [0.18, 9.64, 11.79], [12.92, 10.11, 3.93], [9.86, 15.23, 2.13], [5.15, 4.48, 6.13], [3.94, 3.37, 1.0], [0.77, 8.63, 3.83], [9.08, 4.6, 12.21], [0.87, 8.32, 6.6], [12.94, 10.32, 14.84], [6.82, 14.59, 3.41], [10.73, 8.37, 7.71], [6.21, 12.01, 1.31], [6.49, 4.23, 13.0], [7.15, 8.95, 1.13], [5.5, 14.78, 11.15], [1.22, 13.28, 10.6], [3.87, 11.93, 8.21], [3.2, 6.8, 13.31], [9.37, 8.42, 10.19], [7.07, 8.77, 3.98], [1.89, 4.99, 1.98], [2.24, 1.79, 12.31], [10.29, 13.41, 6.04], [11.43, 9.2, 1.74], [4.38, 9.81, 4.75], [0.56, 14.25, 7.0], [4.4, 13.72, 4.63], [8.8, 11.46, 4.78], [12.52, 13.51, 9.28], [6.16, 5.51, 3.73], [7.25, 9.25, 7.34], [1.49, 12.11, 5.36], [0.68, 9.54, 0.38], [14.79, 1.38, 8.79], [6.53, 0.97, 14.86], [11.82, 5.49, 0.81], [14.22, 4.94, 7.2], [4.82, 9.05, 8.73], [0.11, 3.81, 14.32], [2.59, 5.6, 6.09], [13.29, 0.32, 12.87], [10.81, 2.27, 7.31], [7.07, 0.98, 5.64], [1.75, 8.63, 9.77], [3.35, 0.88, 8.12], [12.53, 6.06, 5.27], [14.29, 6.56, 3.02], [3.5, 8.9, 0.92], [14.58, 10.64, 7.04], [4.41, 10.84, 12.4], [11.51, 7.97, 11.88], [7.4, 8.51, 12.92], [12.45, 4.15, 11.26], [13.0, 9.28, 8.97], [11.62, 12.18, 11.48], [4.87, 2.83, 9.48], [2.65, 1.96, 4.58], [7.84, 11.59, 10.04], [9.9, 7.58, 4.0], [12.3, 12.85, 4.07], [13.59, 1.66, 4.51], [11.52, 2.82, 0.12]]}}, "density": {"method": "The volume that VASP's r²SCAN+rVV10 gave after the learned potential's quench.", "known_error": "It was about 4% under the measured density in 32 chalcogenide glasses and films.", "g_per_cm3": 5.56}, "thermal_conductivity": {"method": "Calculated by the harmonic theory of Allen and Feldman, in r²SCAN+rVV10 without spin, by our plane-wave PAW DFT code. That relaxed the cell's atoms again at its volume, to 0.003 eV/Å, and found its force constants by perturbation theory, at 300 eV and Γ. They were interpolated to 4×4×4 wavevectors. The long-ranged forces of the Born charges are left out in this cell, where the filled and empty levels at that k-point, which may be a defect's, lie within 0.5 eV, and the levels there are smeared by 0.05 eV. A mode's diffusivity sums its couplings to the others by the heat flux, and we gave that sum's delta function a Gaussian's standard deviation of 0.26 meV, which is four spacings of the lower half of the modes. The modes have Bose–Einstein statistics, and the structure is frozen at every temperature. Anharmonicity, the long free paths of sound waves, any electrons' heat and a film's interfaces are left out.", "known_error": "It usually reads low, and it failed its check on changes. For about 35 chalcogenide glasses and films at room temperature, it gave a median of about 0.75 of the measured value, and 0.6 to 1.15 for eight in ten. Most bulk selenides read about 0.7, as did Ge₂Sb₂Te₅, the best-measured film, while one laboratory's films and two Te-rich glasses mostly read high. It followed the changes among bulk Ge–Ga–Se glasses, but among like tellurides it did worse than assuming none. Other temperatures are unchecked, and many such glasses soften or crystallise below 600 K.", "at_300_k_w_per_m_k": 0.126, "along_x_y_and_z_at_300_k_w_per_m_k": [0.135, 0.124, 0.118], "by_temperature_w_per_m_k": {"100 K": 0.119, "150 K": 0.123, "200 K": 0.125, "250 K": 0.125, "300 K": 0.126, "400 K": 0.126, "500 K": 0.126, "600 K": 0.126}}, "run_times": ["r²SCAN+rVV10 relaxation, perturbation theory and Allen–Feldman sums in our DFT code (100 atoms): 3,962 s on 16 vCPUs (AMD EPYC)."]}